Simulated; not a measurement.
{"formula": "Ti3FeRh4", "space_group": "C2/m", "property": "magnetic ground state among collinear orders", "method": {"name": "r²SCAN", "program": "dft", "known_error": "On metals of V to Ni other than oxides and halides in our tests, it told rightly whether a magnet has a net moment or is an antiferromagnet in 82 of 96, made strong magnets' net moments 14% too large on average, and gave moments to 13 of 22 that have no magnetic order. Its competing phases and elements may have used any of our builds. Put on one zero, their energies agreed within 0.13 meV per atom in nine of ten, but about one magnetic run in fifty ended in another state."}, "notes": ["The moments are spins alone, and a site's is that within a sphere whose radius is about 0.4 of its atom's shortest bond.", "A label such as Ti1 counts that element's sites, in the structure's order.", "Moments that are too large can reverse the polarisation's sign, as they do in iron.", "r²SCAN puts the magnetic metals Cr, Fe and Co too low in energy beside many of their compounds, so one that has been made can seem unstable, most of all where that element is among its competing phases.", "In our tests r²SCAN made most magnetic metals' net moments too large, a few by over half. A weak moment can be several times too large, and even a large one may not be real."], "caution": "Some of these results are doubtful; see the notes after them.", "structure": {"cell": {"a": 7.944, "b": 4.131, "c": 7.835, "beta": 117.18}, "sites": [["Ti", "2a", 0, 0, 0], ["Ti", "4i", 0.2175, 0, 0.7251], ["Fe", "2d", 0, 0.5, 0.5], ["Rh", "4i", 0.1359, 0, 0.3642], ["Rh", "4i", 0.3838, 0, 0.116]], "relaxed_in": "r²SCAN", "starting_structure": "a calculated one from the Alexandria database"}, "values": {"magnetic_order": "ferromagnetic", "kind_of_order_is_decided_in_this_method": false, "net_moment_μB_per_formula_unit": 3.22, "magnetisation_T": 0.33, "site_moments_μB": {"Ti1": -0.09, "Ti2": -0.13, "Fe": 3.09, "Rh1": 0.21, "Rh2": 0.15}, "spin_polarisation_at_fermi_level_percent": -33, "list_of_orders_from_another_structure_or_filling": [{"order": "spins opposed in none of the Fe–Fe pairs at 4.30 Å, none at 7.45 Å and all at 7.58 Å", "energy_meV_per_magnetic_atom": -13.0}, {"order": "spins opposed in none of the Fe–Fe pairs at 4.30 Å, none at 7.45 Å and half at 7.58 Å", "energy_meV_per_magnetic_atom": -6.4}, {"order": "parallel spins", "energy_meV_per_magnetic_atom": 0}, {"order": "spins opposed in 2/3 of the Fe–Fe pairs at 4.30 Å, 1/3 at 7.45 Å and 2/3 at 7.58 Å", "energy_meV_per_magnetic_atom": 81}]}, "ground_state": {"method": "r²SCAN", "program": "dft", "energy_above_hull_meV_per_atom": 26}, "notes_on_the_results": {"notes": ["By their coarse meshes of k-points, the list's energies can be several meV off.", "The runs in the list of orders had another structure, spin state or filling of the orbitals than the ground state, so their energies don't measure the coupling of its spins.", "The polarisation is averaged over about 0.1 eV, and is negative since it favours the minority spin.", "The crystal's relaxation began in space group R-3m with 8 atoms in the primitive cell, and didn't keep that symmetry.", "The magnetic order is undecided, since an order that lay near or below parallel spins in rougher runs has no final run on this structure. The values are for the lowest that has one.", "This is the lowest state found from seven collinear starts. The list's distances and energies, per Fe, are from rougher runs with fewer k-points, on the structure to which parallel spins first relaxed. With the two compared states relaxed and with the full k-points, the best other state (spins opposed in 2/3 of the pairs at 4.30 Å, 2/3 at 7.45 Å and 2/3 at 7.58 Å) lies 8.2 meV per Fe higher. The list leaves out further states, from +86 up.", "Parallel spins gain 277 meV per Fe by a distortion that changes the crystal's symmetry, to which an opposed order led.", "Another order, which lay 13.0 meV per Fe below parallel spins in the rougher runs, has no final run on this state's structure. So their lead may be smaller."]}}